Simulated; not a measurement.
{"formula": "Ba8AuSb5", "space_group": "I-4", "property": "refractive index and optical absorption", "method": {"name": "r²SCAN+rVV10 by independent particles, moved to HSE06's gap, without excitons, local fields, phonons or spin–orbit coupling", "program": "dft", "known_error": "In our tests on 54 crystals with direct gaps over 1.2 eV, it missed the refractive index measured below the gap by 3% on average, while Abbe numbers were about a quarter too high, and absorption near the edge was often only half the measured."}, "notes": ["If p, d or f levels of Au and Sb form a band edge, spin–orbit coupling mixes them, which can brighten a weak or forbidden transition, though not one that parity forbids.", "The onsets share the error of HSE06's gap. In our tests on 150 semiconductors to which it gave 1 to 4 eV, HSE06 missed the measured gap by 0.3 eV on average, and was up to about 1 eV too narrow in ionic ones.", "Coordinates of k are in the reciprocal axes of the conventional cell.", "The remaining notes are on the crystal's structure and ground state.", "Without spin–orbit coupling, a narrow gap in r²SCAN+rVV10 of a compound of Sb, Te, Hg or Tl can be too wide as well as too narrow.", "With spin–orbit coupling a gap in r²SCAN+rVV10 is usually too narrow, so it needn't be nearer the real one than the gap without."], "caution": "Some of these results are doubtful; see the notes after them.", "values": {"refractive_index_at_long_wavelengths": 3.22, "electronic_permittivity": 10.4, "refractive_index_at_589_nm": 3.63, "refractive_index_at_589_nm_by_polarisation": {"across c": 3.66, "along c": 3.59}, "birefringence_at_long_wavelengths": 0.205, "birefringence_at_589_nm": 0.069, "abbe_number": null, "onset_of_direct_absorption_at_1_per_μm_eV": 1.3, "onset_above_band_gap_eV": 0.12, "onset_of_direct_absorption_at_10_per_μm_eV": 1.52, "direct_absorption_at_589_nm_per_μm": 23, "efficiency_of_an_ideal_solar_cell_0.5_μm_thick_by_direct_absorption_percent": 29.0}, "structure": {"cell": {"a": 10.411, "c": 10.387}, "sites": [["Ba", "8g", 0.0737, 0.1814, 0.3108], ["Ba", "8g", 0.0754, 0.3285, 0.9495], ["Au", "2a", 0, 0, 0], ["Sb", "2c", 0, 0.5, 0.25], ["Sb", "8g", 0.1285, 0.2518, 0.6286]], "relaxed_in": "r²SCAN+rVV10", "starting_structure": "a calculated one from the Alexandria database"}, "ground_state": {"method": "r²SCAN+rVV10", "program": "dft", "energy_above_hull_meV_per_atom": 0, "magnetic_order": "none"}, "notes_on_the_results": {"notes": ["Every transition is moved up by 0.29 eV, which makes the least direct gap 1.30 eV, as in HSE06. The band gap in HSE06 is 1.17 eV, and without phonons nothing is absorbed between the two.", "The transition across r²SCAN+rVV10's least direct gap, at a point near k = (0.46, 0.2, 0.48), is weak: its Kane energy 2|p|²/m is 0.37 eV, as a mean over polarisations (0.02 across c and 1.1 along c). The first transition at that point whose mean Kane energy is 1 eV or more lies 1.59 eV higher.", "The polarisations' onsets lie close together: their spread, from where one reaches 1 per μm to where all do, is 0.05 eV.", "Up to 8 eV, the mean ε₂, smoothed by 0.1 eV, has peaks of 9.5 at 1.8 eV, 13 at 2.4 eV and 9.3 at 5.0 eV.", "Light of 589 nm lies above the direct gap, so the index there is the real part of a complex one, which we haven't tested and which can change fast with the wavelength. The mean index doesn't rise from 656 nm to 486, where it is 3.38 and 3.11, so it has no Abbe number.", "Sunlight (AM1.5G) offers 41.2 mA/cm² above the band gap of 1.17 eV, of which a film 500 nm thick on a mirror, with no reflection at its front, absorbs 35.9 by direct transitions. With only the radiative loss of a perfect absorber with that gap, a film's efficiency would be 29.0%.", "Spin–orbit coupling, which is left out, narrows the least direct gap by 0.24 eV, and may move the onsets by as much."]}, "run_times": {"this_property": ["HSE06 single point with band energies (14 atoms, 3×3×3 k-mesh, bands at 7 k-points): 57 s on 16 vCPUs (AMD EPYC).", "r²SCAN+rVV10 single point with independent-particle optics (14 atoms, 4×4×4 k-mesh, 221 bands, k·p interpolation between the k-points): 1.9 min on 4 vCPUs (AMD EPYC).", "r²SCAN+rVV10 single point with independent-particle optics (14 atoms, 4×4×4 k-mesh, 1 k-point for the optics, 65 empty bands): 76 s on 4 vCPUs (AMD EPYC).", "Together these used 28 vCPU-minutes."]}}